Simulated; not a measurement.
{"formula": "PtSiBi", "space_group": "C2/m", "property": "orbital make-up of the electronic states", "method": {"name": "r²SCAN, with Löwdin's projections of the states", "program": "our DFT code", "known_error": "In our tests on 61 crystals, our DFT code and VASP agreed within 0.05 eV on a centre and 1 point on a share nine times in ten, but another choice of orbitals often changes a share by 10 to 60% of itself, and typically moves a centre by 0.1 eV, or by 0.3 for an early metal's d and 0.7 for a metal's p."}, "notes": ["Our DFT code projects the states on free atoms' orbitals, made orthogonal by Löwdin's method, and our own script averages over energy, so counts and shares are approximate.", "A shell's centre is the mean energy of the middle 80% of its filled states, over all its element's atoms, and its marks are the means around their 10% and 90% points. Its count includes its share of the bonds, so a formally empty shell has one too.", "Energies are from the Fermi level, and states are counted down to −12 eV, or −17 for Si 3p, Bi 6s and Bi 6p. A shell may have gaps between its marks, so its centre is a mean and needn't be a level. Weight in a distant band can pull a mark far out, and the centre too.", "Densities of states are of both spins, and are converged to about 5%, except beside narrow peaks and in dips. Those at the Fermi level are averaged over about 0.1 eV, so beside a steep edge they take in its tail.", "The rest of the states lies in shells that aren't named, such as most elements' outer s, or in no orbital, as between the atoms. Most metals' empty p shells aren't projected on, so their neighbours' counts and shares take in part of that weight.", "These states are calculated without spin–orbit coupling, which would split Bi 6p and Pt 5d."], "caution": "The crystal's structure or ground state is in some doubt; see the notes after the results.", "values": {"filled_shells": {"Pt 5d": {"electrons_per_atom": 9.0, "centre_eV": -4.22, "lower_mark_eV": -6.1, "upper_mark_eV": -2.5}, "Si 3p": {"electrons_per_atom": 2.6, "centre_eV": -4.2, "lower_mark_eV": -8.5, "upper_mark_eV": -0.9}, "Bi 6s": {"electrons_per_atom": 1.9, "centre_eV": -10.96, "lower_mark_eV": -12.8, "upper_mark_eV": -4.6}, "Bi 6p": {"electrons_per_atom": 3.1, "centre_eV": -3.23, "lower_mark_eV": -7.1, "upper_mark_eV": -0.6}}, "states_at_the_fermi_level_per_eV_per_atom": 0.3, "mean_states_per_eV_per_atom_in_ranges_from_the_fermi_level": {"−1.5 to 0 eV": 0.43, "−0.3 to 0 eV": 0.33, "0 to 0.3 eV": 0.28, "0 to 1.5 eV": 0.31}, "shares_at_the_fermi_level_percent": {"Bi 6p": 44, "Si 3p": 26, "Pt 5d": 16, "Bi 6s": 4, "the rest": 11}, "states_at_the_fermi_level_per_eV_per_atom_of_its_element": {"Pt 5d": 0.14, "Si 3p": 0.23, "Bi 6s": 0.033, "Bi 6p": 0.4}}, "structure": {"cell": {"a": 8.803, "b": 3.867, "c": 7.613, "beta": 96.78}, "sites": [["Pt", "4i", 0.1865, 0, 0.286], ["Si", "4i", 0.3725, 0, 0.5438], ["Bi", "4i", 0.1281, 0, 0.8634]], "relaxed_in": "r²SCAN", "starting_structure": "a calculated one from the Alexandria database"}, "ground_state": {"method": "r²SCAN", "program": "our DFT code", "energy_above_hull_meV_per_atom": 99, "magnetic_order": "none"}, "notes_on_the_results": {"notes": ["Within 1.5 eV of the Fermi level the density of states, per eV and atom and averaged over about 0.1 eV, is highest (0.57) at −1.05 eV. Within 1.5 eV of the Fermi level it is lowest (0.25) at +0.35 eV.", "The remaining notes are on the crystal's structure and ground state.", "Another structure of this formula, one built by analogy with a form of PtSiSb, in space group Pbca, lies 13 meV per atom below the crystal."]}, "run_times": {"this_property": ["Our DFT code, r²SCAN single point with density of states (6 atoms, 500 k-points, 3,249-point k-mesh for the density of states): 32 s on 16 vCPUs (Intel Xeon)."]}}